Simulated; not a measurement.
{"formula": "CrNbO4", "space_group": "C2/m", "property": "surface energy and band edges", "of": {"face": "(0 1 0)", "termination": "CrNbO4, with CrNbO4 at 1.94 Å beneath it as cut"}, "method": {"name": "r²SCAN+U (U = 1 eV on Cr) on a slab, with HSE06 for the band edges that are marked so", "program": "dft", "known_error": "Magnets with a gap are untested, and on ten faces of other crystals ionisation energies were on average 0.8 eV too low in r²SCAN and 0.4 eV off in HSE06, and up to 1.7 and 1.1 too low. No slab in those tests had a U."}, "notes": ["The slab was started in the crystal's magnetic order, and no other was tried at the face.", "The band edges are the crystal's own, and leave out the face's states in the gap.", "The moments are sizes, for each element's outermost atoms, however deep those lie. Each is within a sphere whose radius is about 0.4 of its atom's shortest bond, so a change in that bond at the face changes the value by that alone.", "The cut breaks 5.2 Cr–O (1.98 Å) and 5.2 Nb–O (2.00 Å) bonds per nm², for the two new faces together.", "With a U, the d or f electrons at a face may have several states, and no other was sought.", "The slab is bare and stoichiometric. A learned potential (PET-OMat) chose its cut and starting positions, from which r²SCAN+U relaxed it, with its middle held. A reconstruction may have been missed.", "The remaining notes are on the crystal's structure and ground state.", "In our tests on oxides, the gap in r²SCAN with a U missed measured ones by 0.5 eV on average, and was about as often too wide as too narrow.", "r²SCAN+U can choose the wrong magnetic order, or give one to a crystal that really has none."], "structure": {"cell": {"a": 12.337, "b": 3.871, "c": 6.605, "beta": 107.78}, "sites": [["Cr", "4i", 0.204, 0, 0.32], ["Nb", "4i", 0.1044, 0, 0.7305], ["O", "4i", 0.0545, 0, 0.3624], ["O", "4i", 0.1423, 0, 0.0143], ["O", "4i", 0.2606, 0, 0.643], ["O", "4i", 0.3631, 0, 0.3008]], "relaxed_in": "r²SCAN+U (U = 1 eV on Cr)", "starting_structure": "a calculated one from the Open Quantum Materials Database", "slab": {"atoms": 216, "thickness_A": 17.4, "surface_cell": {"a": 12.34, "b": 13.21, "gamma": 107.8}}}, "values": {"surface_energy_J_per_m2": 1.12, "ionisation_energy_eV": 5.96, "electron_affinity_eV": 3.47, "ionisation_energy_hse06_eV": 6.82, "electron_affinity_hse06_eV": 3.16, "gap_at_face_eV": 2.15, "empty_surface_states_below_conduction_bottom_eV": 0.34, "tensile_surface_stress_averaged_over_directions_N_per_m": 1.4, "outer_atoms_move_out_from_slab_middle_A": {"O": {"least": -0.07, "greatest": 0.26}, "Nb": -0.11, "Cr": -0.04}, "moment_within_spheres_of_topmost_atoms_μB": {"Cr": 2.37}, "their_moment_within_spheres_in_the_crystal_μB": {"Cr": 2.38}}, "ground_state": {"method": "r²SCAN+U", "program": "dft", "energy_above_hull_meV_per_atom": 0, "magnetic_order": "antiferromagnetic"}, "run_times": {"this_property": ["The learned potential PET-OMat, first guess at the structure, which DFT may not use (24 atoms): 11 s on 4 vCPUs (AMD EPYC).", "The learned potential PET-OMat, screening and relaxations of candidate slabs, 5 runs: from 8 s (at most 96 atoms) to 9.4 min (at most 96 atoms, 12 faces) on 16 vCPUs (AMD EPYC), summing to 16 min.", "r²SCAN+U relaxation in a fixed cell, 6 runs (spin-polarised, cell with vacuum): from 11 s (24 atoms, 15 k-points, 4 steps) to 6.3 min (216 atoms, 4 k-points, 7 steps) on 16 vCPUs (AMD EPYC), summing to 14 min.", "r²SCAN+U single point, 11 runs (spin-polarised): from 14 s (24 atoms, 56 k-points) to 3.3 min (216 atoms, 4 k-points, cell with vacuum) on 16 vCPUs (AMD EPYC), summing to 11 min.", "r²SCAN+U single point (24 atoms, 8 k-points, spin-polarised, cell with vacuum): 30 s on 4 vCPUs (Intel Xeon).", "r²SCAN+U single point with band energies, 4 runs (spin-polarised): from 9 s (24 atoms, 36 k-points, bands at 1 k-point) to 9.6 min (216 atoms, 4 k-points, bands at 14 k-points, cell with vacuum) on 16 vCPUs (AMD EPYC), summing to 15 min.", "HSE06 single point with band energies (24 atoms, 36 k-points, bands at 4 k-points, spin-polarised): 56 s on 16 vCPUs (AMD EPYC).", "HSE06 single point, 3 runs (spin-polarised, cell with vacuum): from 52 s (24 atoms, 8 k-points) to 4.3 min (144 atoms, 1 k-point) on 16 vCPUs (AMD EPYC), summing to 7.2 min.", "Together these used 17 vCPU-hours.", "These runs were for 3 cuts of its faces together."]}}